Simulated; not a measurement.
{"formula": "CrAs", "space_group": "P6_3/mmc", "property": "the elastic constants, and the bulk, shear and Young's moduli", "method": {"name": "small strains, starting from the crystal as relaxed in r²SCAN+D3", "program": "our DFT code", "run_in": "r²SCAN+D3", "as_run": ["Our DFT code strained the relaxed crystal, in r²SCAN+D3."], "in_general": "The cell is strained slightly along each independent direction, its atoms are relaxed, and the elastic constants are read from the stresses, in the ground state's own method and magnetic order. The moduli are Hill's means for a dense polycrystal at 0 K. They say how a perfect crystal gives at first, and nothing of when it yields or breaks. Our DFT code, VASP or ABINIT gives the forces and stresses, and our own scripts fit the constants to them. Outside our DFT code they also relax the atoms, and they correct VASP's stress for its cutoff."}, "notes": ["Our DFT code strained the relaxed crystal, in r²SCAN+D3."], "structure": {"cell": {"a": 3.738, "c": 5.416}, "sites": [["Cr", "2a", 0, 0, 0], ["As", "2c", "1/3", "2/3", 0.25]], "relaxed_in": "r²SCAN+D3", "starting_structure": "a measured one from the Crystallography Open Database"}, "values": {"bulk_modulus_in_GPa": 108, "shear_modulus_in_GPa": 70, "Young's_modulus_in_GPa": 173}, "notes_on_the_results": {"notes": ["Elastic constants in GPa (atoms relaxed under strains of about 2%, x along a and y in the plane of a and b, averaged over magnetic domains): C₁₁ = 188, C₁₂ = 74.5, C₁₃ = 73.7, C₃₃ = 154, C₄₄ = 106.", "A polycrystal, by Hill's mean: bulk modulus 108 GPa, shear modulus 70.2 GPa, Young's modulus 173 GPa, Poisson's ratio 0.23."]}, "run_times": {"this_calculation": ["Our DFT code, r²SCAN+D3 relaxation in a fixed cell for the elastic constants, 7 runs (8 atoms, 2,574 k-points, spin-polarised): from 2.1 min (1 step) to 14 min (3 steps) on 16 vCPUs, summing to 51 min."]}}